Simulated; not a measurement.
{"formula": "WS2", "space_group": "P6_3/mmc", "property": "point defect", "of": {"defect": "Re on W's site"}, "method": {"name": "HSE06 supercell at one k-point, with the atoms held where r²SCAN+rVV10 left them after a search in PBEsol, and corrected for its size", "program": "VASP 6.6.1, with our DFT code for the band gap and the permittivities, and pydefect 0.10.1 for the correction", "known_error": "Twenty donors' levels were 0.13 eV from measured ones on average, but the eight deeper than 0.1 eV were 0.3 off and the worst 1.2."}, "notes": ["Charges from +3 to −1 were calculated, in a supercell of 54 atoms whose images lie 9.5 Å apart. There, at one mean-value k-point, away from Γ, VASP relaxed 16 defect structures with PBEsol, and then, with r²SCAN+rVV10, the best at each charge that the defect held. A relaxation stops, often at its first step in the second functional, once it is predicted to gain under 4 meV more in the first or 8 meV in the second, and that gain is counted. One that runs out of steps may have up to 50 meV left. The size correction (after Kumagai and Oba) uses a static permittivity of 5.2 to 13.2 by axis.", "The remaining notes are on the crystal's structure and ground state.", "A crystal with this formula and space group has been made, but this one began from another, predicted structure, and needn't have the same arrangement of atoms.", "The gap in r²SCAN+rVV10 is typically 20 to 30% too narrow, by our tests."], "caution": "Some of these results are doubtful; see the notes after them.", "structure": {"cell": {"a": 3.173, "c": 12.623}, "sites": [["W", "2b", 0, 0, 0.25], ["S", "4f", "1/3", "2/3", 0.1263]], "relaxed_in": "r²SCAN+rVV10", "starting_structure": "a calculated one from the Open Quantum Materials Database"}, "values": {"stable_charges": null, "transition_levels": null}, "ground_state": {"method": "r²SCAN+rVV10", "program": "our DFT code", "energy_above_hull_meV_per_atom": 6, "magnetic_order": "none"}, "notes_on_the_results": {"notes": ["VASP then ran HSE06 on four of the defect's structures and on the perfect cell, with the atoms held. Those are the states that were stable in r²SCAN or might become so, and the hybrid hasn't tested any other charge. The valence-band top is the perfect cell's highest level, moved by r²SCAN's step from its k-point to the true top, and the gap of 1.7 eV is HSE06's by our DFT code. These values leave out spin–orbit coupling, which narrows the ground state's gap by 0.06 eV.", "Its levels in HSE06 aren't settled, since not every run finished soundly.", "Counting from the valence-band top, the study from r²SCAN+rVV10's energies, in the same gap, has (+1/0) at 0.91 eV; (0/−1) unsettled at 1.60 eV. That study's energy at a charge of 0 isn't plain r²SCAN's, whose self-interaction tends to spread a carrier. The trapped electron's energy is taken from its orbital, as calculated in the same structure without that carrier. Not all of that study's levels are settled.", "These further numbers aren't settled. HSE06 has only a state at a charge of +1, and so no level.", "The remaining notes are on the crystal's structure and ground state.", "The crystal lies 6 meV per atom above another structure of this formula, a measured one (COD 9012191) in space group P6_3/mmc too but with its atoms arranged differently."]}, "run_times": {"this_property": ["Our DFT code, r²SCAN single point, 2 runs (6 atoms): 3 s (98 k-points) and 4 s (432 k-points) on 4 vCPUs (AMD EPYC).", "Our DFT code, r²SCAN single point with band energies, 4 runs (6 atoms): from 3 s (98 k-points, bands at 14 k-points) to 6 s (243 k-points, bands at 4 k-points) on 4 vCPUs (AMD EPYC), summing to 19 s.", "Our DFT code, HSE06 single point with band energies (6 atoms, 243 k-points, bands at 4 k-points): 52 s on 16 vCPUs (AMD EPYC).", "Our DFT code, r²SCAN DFPT Γ-point phonons, permittivity and Born charges with their ground state (6 atoms, 243 k-points, further k-points of its own for the field's response): 17 s on 16 vCPUs (AMD EPYC).", "pydefect, finite-size charge corrections, 22 runs: 2 to 3 s each on 4 vCPUs (AMD EPYC), summing to 59 s.", "Its runs, timed or not, include those on the perfect crystal, and the semilocal search for the defect's structures."]}}